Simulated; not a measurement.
{"formula": "Cu2CdGeSe2S2", "space_group": "Fmm2", "property": "point defect", "of": {"defect": "N on Se's site"}, "method": {"name": "HSE06 supercell at one k-point, with the atoms held where r²SCAN left them after a search in PBEsol, and corrected for its size", "program": "VASP 6.6.1, with our DFT code for the band gap and the permittivities, and pydefect 0.10.1 for the correction"}, "notes": ["Charges from +1 to −1 were calculated, in a supercell of 48 atoms whose images lie 10.4 Å apart. There, at one mean-value k-point, away from Γ, VASP relaxed eight defect structures with PBEsol, and then, with r²SCAN, the best at each charge that the defect held. A relaxation stops, often at its first step in the second functional, once it is predicted to gain under 4 meV more in the first or 8 meV in the second, and that gain is counted. One that runs out of steps may have up to 50 meV left. The size correction (after Kumagai and Oba) uses a static permittivity of 11.3 to 11.8 by axis, from our DFT code's perturbation theory with r²SCAN. That functional gives this crystal a direct gap of only 0.48 eV, so the permittivity is a rough one, from a coarse k-mesh that avoids the points of high symmetry.", "Only the nearest neighbours are listed, so longer bonds may be left out.", "The remaining notes are on the crystal's structure and ground state.", "r²SCAN puts Cu's and Ag's filled d levels too high, so such a compound's gap is typically 0.6 to 1.1 eV too narrow, and can close."], "caution": "Some of these results are doubtful; see the notes after them.", "structure": {"cell": {"a": 7.944, "b": 7.976, "c": 10.792}, "sites": [["Cu", "8b", 0.25, 0.25, 0], ["Cd", "4a", 0, 0, 0.228], ["Ge", "4a", 0, 0, 0.7329], ["Se", "8c", 0, 0.2324, 0.8714], ["S", "8d", 0.2248, 0, 0.6024]], "relaxed_in": "r²SCAN", "starting_structure": "a calculated one from the Open Quantum Materials Database"}, "values": {"host_band_gap_eV": 1.22, "stable_charges": [0, -1], "transition_levels": [{"charges": "0/-1", "above_valence_band_eV": null, "below_conduction_band_eV": null}]}, "ground_state": {"method": "r²SCAN", "program": "our DFT code", "energy_above_hull_meV_per_atom": 16, "magnetic_order": "none"}, "notes_on_the_results": {"notes": ["VASP then ran HSE06 on two of the defect's structures and on the perfect cell, with the atoms held. Those are the states that were stable in r²SCAN or might become so, and the hybrid hasn't tested any other charge. The valence-band top is the perfect cell's highest level, moved by r²SCAN's step from its k-point to the true top, and the gap of 1.2 eV is HSE06's by our DFT code.", "A carrier that is widely spread in r²SCAN isn't shown to be localised in the hybrid. In so small a cell its exchange with itself and the size correction then make its level too deep, so that isn't settled. In our tests such acceptors came out 0.15 to 0.35 eV deeper than measured.", "As the Fermi level rises through the gap, the defect's charge goes from 0 to −1. (0/−1) isn't settled, and came out 0.33 eV above the valence-band top and 0.89 eV below the conduction-band bottom. No positive state was found to be stable in the gap.", "Counting from the valence-band top, the study from r²SCAN's energies, in the same gap, has (0/−1) at 0.08 eV.", "At a charge of −1, it has 1 Ge at 1.83 Å, 2 Cu at 1.98 Å and 1 Cd at 2.21 Å, where Se had 1 Ge at 2.38 Å, 2 Cu at 2.43 Å and 1 Cd at 2.64 Å. At a charge of 0, with one unpaired electron and 67% of the atoms' spin on two Cu and one N, it has 1 Ge at 1.84 Å, 2 Cu at 1.97 Å and 1 Cd at 2.23 Å, where Se had 1 Ge at 2.38 Å, 2 Cu at 2.43 Å and 1 Cd at 2.64 Å."], "on_the_method": {"known_error": "Only two deep acceptors' levels were checked, which were 0.06 and 0.13 eV deeper than measured."}}, "run_times": {"this_property": ["Our DFT code, r²SCAN single point (8 atoms, 4×4×4 k-mesh): 10 s on 4 vCPUs (Intel Xeon).", "Our DFT code, HSE06 single point with band energies (8 atoms, 5×5×5 k-mesh, bands at 2 k-points): 1.7 min on 16 vCPUs (Intel Xeon).", "Our DFT code, r²SCAN single point with band energies (8 atoms, 5×5×5 k-mesh, bands at 4 k-points): 13 s on 4 vCPUs (Intel Xeon).", "Our DFT code, r²SCAN DFPT permittivity and Born charges with their ground state (8 atoms, 4×4×4 k-mesh): 14 min on 4 vCPUs (Intel Xeon).", "Our DFT code, r²SCAN DFPT Γ-point phonons with their ground state (8 atoms, 4×4×4 k-mesh): 67 s on 16 vCPUs (Intel Xeon).", "pydefect, finite-size charge corrections, 8 runs: 1 to 3 s each on 4 vCPUs, summing to 16 s.", "Its runs, timed or not, include those on the perfect crystal, and the semilocal search for the defect's structures."]}}